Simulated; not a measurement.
{"formula": "RuGe", "space_group": "P2_13", "property": "effective masses", "method": {"name": "r²SCAN without spin–orbit coupling or phonons, as the bare bands' conductivity masses, averaged over each edge's carriers at 300 K", "program": "The DFT code and BoltzTraP2 26.3.1", "known_error": "We have no test on the edges of a gap that may lie between d levels, whose masses depend strongly on the functional."}, "notes": ["The distance to the next band is the least at one k-point, among the states within 0.1 eV of the edge.", "Coordinates of k are in the reciprocal axes of the conventional cell.", "The remaining notes are on the crystal's structure and ground state.", "In an intermetallic compound, boride, carbide or silicide of a transition metal, the gap in r²SCAN can be too wide as well as too narrow."], "caution": "Some of these results are doubtful; see the notes after them.", "structure": {"cell": {"a": 4.854}, "sites": [["Ru", "4a", 0.3727, 0.3727, 0.3727], ["Ge", "4a", 0.6639, 0.6639, 0.6639]], "relaxed_in": "r²SCAN", "starting_structure": "a calculated one from the Materials Project"}, "values": {"electron_mass_mₑ": 2.0, "electron_density_of_states_mass_mₑ": 18, "effective_density_of_conduction_states_at_300_K_per_cm3": 2e+21, "conduction_bottom_at": "near k = (0.25, 0.25, 0)", "distance_to_the_next_conduction_band_eV": 0.0, "hole_mass_mₑ": 2.0, "hole_density_of_states_mass_mₑ": 5.8, "effective_density_of_valence_states_at_300_K_per_cm3": 3.5e+20, "valence_top_at": "near k = (0.21, 0, 0)", "distance_to_the_next_valence_band_eV": 0.14}, "ground_state": {"method": "r²SCAN", "program": "dft", "energy_above_hull_meV_per_atom": 7, "magnetic_order": "none"}, "notes_on_the_results": {"notes": ["HSE06 puts the conduction bottom near k = (0.38, 0.04, 0.02), so the electrons' masses may differ from these.", "The gap of these bands, 0.18 eV, is well under HSE06's with spin–orbit coupling, 0.51, but HSE06 can overstate the gaps of such compounds, so either may be the nearer.", "The remaining notes are on the crystal's structure and ground state.", "Learned potentials relaxed some other structures of this formula and put them higher, and DFT didn't calculate them, so one may still be lower."]}, "run_times": {"this_property": ["r²SCAN single point with band energies, 4 runs (8 atoms, 250 k-points): from 7 s (bands at 2 k-points) to 39 s (bands at 200 k-points) on 4 vCPUs (AMD EPYC), summing to 74 s.", "r²SCAN single point with band energies, 3 runs (8 atoms, 250 k-points): from 16 s to 24 s (both of those: bands at 320 k-points) on 16 vCPUs, summing to 57 s.", "BoltzTraP2, band interpolation and Boltzmann transport (8 atoms, 9 bands, 582 irreducible k-points): 26 s on 4 vCPUs (AMD EPYC).", "Together these used 22 vCPU-minutes."]}}